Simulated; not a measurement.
{"formula": "HfMnRh6", "space_group": "P4/mmm", "property": "magnetic ground state among collinear orders", "method": {"name": "r²SCAN", "program": "dft", "known_error": "On metals of V to Ni other than oxides and halides in our tests, it told rightly whether a magnet has a net moment or is an antiferromagnet in 82 of 96, made strong magnets' net moments 14% too large on average, and gave moments to 13 of 22 that have no magnetic order. Its competing phases and elements may have used any of our builds. Put on one zero, their energies agreed within 0.13 meV per atom in nine of ten, but about one magnetic run in fifty ended in another state."}, "notes": ["The moments are spins alone, and a site's is that within a sphere whose radius is about 0.4 of its atom's shortest bond.", "A label such as Rh2 counts that element's sites, in the structure's order.", "The values with spin–orbit coupling rest on a further run, with no atom moved and the spins started along c. All the others leave it out.", "Plain r²SCAN's moments in the antiferromagnetic metals that we tested were about right where the measured ones are large, but 1 to 2 μB too high where those are about 2 μB or less. Plain r²SCAN also gives moments, small or large, to many metals that have no magnetic order."], "caution": "Some of these results are doubtful; see the notes after them.", "structure": {"cell": {"a": 5.475, "c": 3.851}, "sites": [["Hf", "1a", 0, 0, 0], ["Mn", "1c", 0.5, 0.5, 0], ["Rh", "2f", 0, 0.5, 0], ["Rh", "4k", 0.2567, 0.2567, 0.5]], "relaxed_in": "r²SCAN", "starting_structure": "a calculated one from the Alexandria database"}, "values": {"magnetic_order": "antiferromagnetic", "kind_of_order_is_decided_in_this_method": true, "net_moment_μB_per_formula_unit": 0.0, "site_moments_μB": {"Mn": [3.81, -3.81], "Rh2": [0.07, -0.07]}, "with_spin_orbit": {"sizes_of_spin_moments_μB": {"Mn": 3.82}}, "without_it_on_the_same_k_points": {"sizes_of_spin_moments_μB": {"Mn": 3.82}}, "list_of_orders": [{"order": "the ground state's order (spins opposed in none of the Mn–Mn pairs at 3.86 Å and all at 5.47 Å)", "energy_meV_per_magnetic_atom": -77}, {"order": "spins opposed in none of the Mn–Mn pairs at 3.86 Å and half at 5.47 Å", "energy_meV_per_magnetic_atom": -65}, {"order": "spins opposed in all of the Mn–Mn pairs at 3.86 Å and half at 5.47 Å", "energy_meV_per_magnetic_atom": -42}, {"order": "spins opposed in all of the Mn–Mn pairs at 3.86 Å and none at 5.47 Å", "energy_meV_per_magnetic_atom": -25}, {"order": "parallel spins", "energy_meV_per_magnetic_atom": 0}]}, "ground_state": {"method": "r²SCAN", "program": "dft", "energy_above_hull_meV_per_atom": 19}, "notes_on_the_results": {"notes": ["By their coarse meshes of k-points, the list's energies can be several meV off.", "Spins are parallel out to 3.85 Å, and opposed in all of the Mn–Mn pairs at 5.47 Å and in all at 6.69 Å. The spins form alternating (110) layers, 3.9 Å apart.", "This is the lowest state found from six collinear starts. The list's distances and energies, per Mn, are from rougher runs with fewer k-points, on the structure relaxed from parallel spins. With the two compared states relaxed and with the full k-points, this state lies 75 meV per Mn below parallel spins. The list leaves out further states, from +5.4 up."]}}